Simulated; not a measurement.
{"formula": "BaPtSn2Si", "space_group": "I4mm", "property": "band gap", "method": {"name": "HSE06, without phonons or spin–orbit coupling", "program": "dft", "known_error": "In our tests HSE06 closed several narrow gaps, of up to 0.3 eV, and an optical one of 0.75 eV. A zero can also be false where the real crystal has a lower symmetry."}, "structure": {"cell": {"a": 4.768, "c": 10.749}, "sites": [["Ba", "2a", 0, 0, 0], ["Pt", "2a", 0, 0, 0.3657], ["Sn", "4b", 0, 0.5, 0.2426], ["Si", "2a", 0, 0, 0.5855]], "relaxed_in": "r²SCAN", "starting_structure": "a calculated one from the Open Quantum Materials Database"}, "values": {"band_gap_eV": 0.0, "band_gap_with_spin_orbit_eV": null}, "ground_state": {"method": "r²SCAN", "program": "dft", "energy_above_hull_meV_per_atom": 48, "band_gap_eV": 0.0, "band_gap_with_spin_orbit_eV": 0.0, "magnetic_order": "none"}, "notes_on_the_results": {"notes": ["HSE06 with spin–orbit coupling wasn't run, since so plain a metal would have no gap with it either."]}, "run_times": {"this_property": ["HSE06 single point with band energies (5 atoms, 147 k-points, bands at 6 k-points): 21 s on 16 vCPUs (AMD EPYC)."]}}